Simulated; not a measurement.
{"formula": "C20H25NO5", "space_group": "P1", "property": "refractive index and optical absorption", "method": {"name": "r²SCAN+rVV10 by independent particles, moved to HSE06's gap, without excitons, local fields, phonons or spin–orbit coupling", "program": "dft", "known_error": "In our tests on three crystals of molecules or rare-gas atoms the refractive index was 6 to 9% too high, partly because their relaxed cells are denser than the measured ones."}, "notes": ["Local fields, which are strong in a molecule or a molecular ion, would lower the index most along its bonds, and can halve the birefringence, though they hardly changed a carbonate's.", "The onsets rest on HSE06's gap, which is too narrow in such crystals, and leave out excitons, which lower a real edge and so take back much of that error, or reverse it. In our two tests, that gap lay 0.3 and 0.4 eV above the measured edge of absorption.", "Coordinates of k are in the reciprocal axes of the conventional cell.", "The remaining notes are on the crystal's structure and ground state.", "In a crystal of molecules, the gap in r²SCAN+rVV10 was typically 35 to 45% narrower than by G₀W₀ in our tests."], "structure": {"cell": {"a": 7.358, "b": 7.659, "c": 8.344, "alpha": 83.65, "beta": 70.01, "gamma": 71.46}, "sites": [["C", "1a", 0, 0, 0], ["C", "1a", 0.0025, 0.6872, 0.995], ["C", "1a", 0.0537, 0.5005, 0.0792], ["C", "1a", 0.205, 0.2848, 0.618], ["C", "1a", 0.2776, 0.4297, 0.0672], ["C", "1a", 0.2883, 0.7509, 0.0297], ["C", "1a", 0.3255, 0.2412, 0.1579], ["C", "1a", 0.3384, 0.5751, 0.1305], ["C", "1a", 0.3865, 0.2527, 0.3184], ["C", "1a", 0.4262, 0.4369, 0.3238], ["C", "1a", 0.4186, 0.7189, 0.8367], ["C", "1a", 0.4271, 0.3895, 0.8921], ["C", "1a", 0.4966, 0.5203, 0.7802], ["C", "1a", 0.5326, 0.2047, 0.8796], ["C", "1a", 0.5505, 0.9344, 0.3525], ["C", "1a", 0.5491, 0.4917, 0.1496], ["C", "1a", 0.6608, 0.4514, 0.6344], ["C", "1a", 0.6916, 0.1336, 0.7313], ["C", "1a", 0.75, 0.2618, 0.6075], ["C", "1a", 0.9439, 0.8791, 0.5696], ["H", "1a", 0.0182, 0.4003, 0.0204], ["H", "1a", 0.0731, 0.9278, 0.5561], ["H", "1a", 0.0539, 0.092, 0.0508], ["H", "1a", 0.0539, 1.0095, 0.8597], ["H", "1a", 0.0723, 0.6736, 0.855], ["H", "1a", 0.0755, 0.249, 0.7088], ["H", "1a", 0.1799, 0.4324, 0.6283], ["H", "1a", 0.1929, 0.1913, 0.2031], ["H", "1a", 0.3435, 0.2081, 0.6466], ["H", "1a", 0.3261, 0.8575, 0.0774], ["H", "1a", 0.3283, 0.8066, 0.7609], ["H", "1a", 0.4754, 0.9117, 0.4876], ["H", "1a", 0.4699, 0.4442, 0.4344], ["H", "1a", 0.4679, 0.904, 0.2777], ["H", "1a", 0.5488, 0.77, 0.8108], ["H", "1a", 0.6135, 0.5982, 0.16], ["H", "1a", 0.6616, 0.384, 0.0618], ["H", "1a", 0.7063, 0.8438, 0.313], ["H", "1a", 0.7263, 0.5449, 0.5423], ["H", "1a", 0.8763, 0.2143, 0.4926], ["H", "1a", 0.8348, 0.0472, 0.0435], ["H", "1a", 0.8393, 0.7444, 0.0189], ["H", "1a", 0.8974, 0.9187, 0.4562], ["H", "1a", 0.9628, 0.51, 0.2148], ["H", "1a", 0.9868, 0.7302, 0.5818], ["O", "1a", 0.2138, 0.2386, 0.4543], ["O", "1a", 0.2477, 0.587, 0.3165], ["O", "1a", 0.4793, 0.1101, 0.0289], ["O", "1a", 0.5643, 0.1175, 0.3242], ["O", "1a", 0.7805, 0.9489, 0.7216], ["N", "1a", 0.0684, 0.8148, 0.0627]], "relaxed_in": "r²SCAN+rVV10", "starting_structure": "a measured one from the Crystallography Open Database"}, "values": {"refractive_index_at_long_wavelengths": 1.68, "electronic_permittivity": 2.82, "refractive_index_at_589_nm": 1.71, "refractive_index_at_589_nm_by_polarisation": {"at 25° from a": 1.6, "at 45° from c": 1.75, "at 32° from b": 1.77}, "birefringence_at_long_wavelengths": 0.149, "birefringence_at_589_nm": 0.17, "abbe_number": 35, "onset_of_direct_absorption_at_1_per_μm_eV": 4.87, "onset_above_band_gap_eV": 0.03, "onset_of_direct_absorption_at_10_per_μm_eV": 4.88, "direct_absorption_at_589_nm_per_μm": 0, "efficiency_of_an_ideal_solar_cell_0.5_μm_thick_by_direct_absorption_percent": 0.0}, "ground_state": {"method": "r²SCAN+rVV10", "program": "dft", "energy_above_hull_meV_per_atom": 233, "magnetic_order": "none"}, "notes_on_the_results": {"notes": ["Every transition is moved up by 0.90 eV, which makes the least direct gap 4.87 eV, as in HSE06. The band gap in HSE06 is 4.84 eV, and without phonons nothing is absorbed between the two.", "The transition across r²SCAN+rVV10's least direct gap, at the zone-boundary point k = (0.5, 0, 0.5), is weak: its Kane energy 2|p|²/m is 0.68 eV, as a mean over polarisations. The first transition at that point whose mean Kane energy is 1 eV or more lies 0.45 eV higher. But absorption is strong just above that gap, so the transition across the least direct gap doesn't describe the edge.", "Some polarisation reaches 1 per μm at 4.87 eV, and at 6.05 eV all of them do, a spread of 1.18 eV. The first polarisation lies at 37° from b and the last nearly perpendicular to the bc plane, 84° apart.", "Up to 12 eV, the mean ε₂, smoothed by 0.1 eV, has peaks of 2.5 at 5.3 eV, 1.5 at 5.8 eV, 0.76 at 6.5 eV and 0.94 at 8.3 eV."]}, "run_times": {"this_property": ["HSE06 single point with band energies (51 atoms, 18 k-points, bands at 7 k-points): 39 s on 16 vCPUs (AMD EPYC).", "r²SCAN+rVV10 single point with independent-particle optics (51 atoms, 48 k-points, 181 bands, k·p interpolation between the k-points): 49 s on 16 vCPUs (AMD EPYC).", "r²SCAN+rVV10 single point with independent-particle optics (51 atoms, 48 k-points, 1 k-point for the optics, 73 empty bands): 37 s on 16 vCPUs (AMD EPYC).", "Together these used 33 vCPU-minutes."]}}